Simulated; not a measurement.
{"formula": "Pd8GaSb2", "space_group": "C2/m", "property": "plasma frequency and Fermi velocity", "method": {"name": "r²SCAN", "program": "The DFT code and BoltzTraP2 26.3.1", "known_error": "In our tests on 28 metals, its plasma frequencies missed the measured ones by 13% in the median and were mostly too high, most of all in the magnets Fe and FeSn, at 1.7 and 2.6 times the measured."}, "notes": ["BoltzTraP2 interpolated the bands from 2342 irreducible k-points. The sums over the Fermi surface are at 300 K, without spin–orbit coupling. The plasma frequency is Drude's, unscreened. All electrons are taken to have one mean free path λ, which isn't calculated. Correlations that make electrons heavier are left out."], "values": {"plasma_frequency_eV": 4.47, "rms_fermi_velocity_1e5_m_per_s": 5.96, "resistivity_times_mean_free_path_1e-16_ohm_m2": 15.5, "lowest_plasma_frequency_eV": 3.64, "highest_plasma_frequency_eV": 5.12, "resistivity_times_mean_free_path_along_best_axis_1e-16_ohm_m2": 13.0, "resistivity_times_mean_free_path_along_worst_axis_1e-16_ohm_m2": 20.3}, "structure": {"cell": {"a": 14.265, "b": 4.268, "c": 6.418, "beta": 113.1}, "sites": [["Pd", "4i", 0.0893, 0, 0.4343], ["Pd", "4i", 0.1672, 0, 0.9377], ["Pd", "4i", 0.3156, 0, 0.7375], ["Pd", "4i", 0.474, 0, 0.1953], ["Ga", "2a", 0, 0, 0], ["Sb", "4i", 0.323, 0, 0.3297]], "relaxed_in": "r²SCAN", "starting_structure": "a calculated one from the Alexandria database"}, "ground_state": {"method": "r²SCAN", "program": "dft", "energy_above_hull_meV_per_atom": 37, "magnetic_order": "none"}, "notes_on_the_results": {"notes": ["The plasma frequency is 5.12 eV along b, 4.54 along c and 3.64 normal to the bc plane, with a root mean square of 4.47. On their own k-mesh, these sums have 0.35 states per eV and atom at the Fermi level.", "The resistivity times λ is 13.0 × 10⁻¹⁶ Ω m² along b, 14.7 along c and 20.3 normal to the bc plane, with a harmonic mean of 15.5."]}, "run_times": {"this_property": ["r²SCAN single point with band energies, 9 runs (11 atoms, 243 k-points): from 14 s (bands at 304 k-points) to 45 s (bands at 781 k-points) on 16 vCPUs (Intel Xeon), summing to 5.2 min.", "BoltzTraP2, band interpolation and Boltzmann transport, 4 runs (11 atoms, 5 bands): from 4 s (121 irreducible k-points) to 28 s (2,342 irreducible k-points) on 4 vCPUs (AMD EPYC), summing to 44 s.", "Together these used 85 vCPU-minutes."]}}